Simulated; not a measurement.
{"formula": "Ti3Nb2Rh2", "space_group": "I4/mmm", "property": "optical response and colour of a metal", "method": {"name": "r²SCAN", "program": "dft", "known_error": "In our tests on 21 metals, its reflectance near 633 nm missed the measured one by 4 percentage points in the median, but by 19 to 28 in copper, TiN and AuAl₂, and in an earlier test by 38 in VN."}, "notes": ["The spectrum is that of independent particles, without local fields or spin–orbit coupling. The free electrons' damping isn't calculated, but taken as 0.1 eV. The transitions between bands are smeared by 0.1 eV, and their lifetimes, which would smooth peaks and dips, are left out.", "A reflectance is a flat surface's at normal incidence, and the colour is that of its mirror reflection in daylight. They and ε are means over polarisations. The film is free-standing and has that mean ε, and the sunlight is AM1.5G. The sphere is far smaller than the wavelength, and a value for a range is a mean over photon energy. The dip is the lowest clear local minimum from 390 to 750 nm, and its place is only rough.", "The lowest plasmon is taken as the first energy at which ε₁ rises through zero with an ε₂ under 2, or under 5 if that zero is sharp. The strongest peak of energy loss can lie far higher. Over 8 eV ε₁ often grazes zero, so the plasmon can be many eV wide, and another zero could have counted. Its energy hasn't been tested against measurement."], "values": {"unscreened_plasma_energy_of_free_electrons_eV": 4.1, "least_unscreened_plasma_energy_over_polarisations_eV": 2.28, "polarisation_of_plasmon_and_onset": "across c", "lowest_plasmon_eV": 11.17, "interband_onset_eV": null, "reflectance_percent": {"450 nm": 51, "550 nm": 54, "633 nm": 68, "650 nm": 68}, "permittivity_at_633_nm": {"ε1": -12, "ε2": 23}, "dip_in_reflectance": {"wavelength_nm": 460, "reflectance_percent": 51}, "interband_ε2": {"0.5 eV": 104, "0.75 eV": 67, "1 eV": 62, "1.25 eV": 51, "1.5 eV": 41, "2 eV": 21, "3 eV": 19, "5 eV": 12}, "plasmonic_quality_−ε1/ε2_at_633_nm": 0.54, "colour_CIELAB": {"L*": 80, "a*": 6, "b*": 6, "C*": 9}, "sunlight_absorbed_by_an_opaque_piece_percent": 35, "daylight_through_a_10_nm_film_percent": 23, "width_of_hyperbolic_range_eV": 0.0, "absorption_of_a_small_sphere_in_water_um2_per_um3": {"400 to 700 nm": 13, "700 to 1350 nm": 3.2}, "mean_interband_ε2_from_800_to_2500_nm": 62}, "structure": {"cell": {"a": 3.155, "c": 22.313}, "sites": [["Ti", "2a", 0, 0, 0], ["Ti", "4e", 0, 0, 0.1379], ["Nb", "4e", 0, 0, 0.2871], ["Rh", "4e", 0, 0, 0.4338]], "relaxed_in": "r²SCAN", "starting_structure": "a calculated one from the Alexandria database"}, "ground_state": {"method": "r²SCAN", "program": "dft", "energy_above_hull_meV_per_atom": 29, "magnetic_order": "none"}, "notes_on_the_results": {"notes": ["The free electrons' plasma energy is 4.10 eV (4.8 across c and 2.3 along c). The plasmon is given for light polarised across c, where the crystal conducts best. That polarisation's ε₁ first rises through zero at 2.66 eV, but with an ε₂ of 17 that is too damped to count as a plasmon. The lowest zero that is sharp, or has little loss, is the plasmon at 11.17 eV.", "Up to 8 eV, the mean ε₂ of the transitions between bands has a local peak of 22 at 3.6 eV. For light polarised across c, the ε₂ of the transitions between bands is already over 1 at 0.3 eV, the lowest energy that is looked at, so no onset is given. A clear window, in which it stays under 1 just above the plasmon, is looked for only where the plasmon lies under 5 eV.", "At 633 nm, depending on the polarisation, it reflects 67% across c and 69% along c, a contrast of 3 points by the unrounded values.", "The absorption of a small sphere of it in water has no strong, clear peak between 0.5 and 5 eV, but rises to 42 μm² per μm³ by 5 eV. The sphere's plasmon needs ε₁ near −3.5 and a small ε₂.", "From 0.3 eV, the lowest energy that is looked at, to 1.11 eV, ε₁ is negative for one polarisation and positive for another, and that is the widest of several such stretches. But to count as hyperbolic it has to be larger in size than ε₂ in both, and no such range is 0.05 eV wide. Within that stretch it comes nearest at 0.47 eV, where ε is −78 + 140i across c and 48 + 88i along c."]}, "run_times": {"this_property": ["r²SCAN single point with independent-particle optics (7 atoms, 512 k-points, 256-point k-mesh for the optics, 119 bands, k·p interpolation between the k-points): 71 s on 4 vCPUs (AMD EPYC)."]}}